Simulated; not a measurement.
{"formula": "C10H10BCl3CuF4N2S2", "space_group": "P-1", "property": "refractive index and optical absorption", "method": {"name": "r²SCAN+rVV10 by independent particles, moved to HSE06's gap, without excitons, local fields, phonons or spin–orbit coupling", "program": "dft", "known_error": "We have no test on magnets, and in our tests on 54 other crystals with direct gaps over 1.2 eV, it missed the refractive index measured below the gap by 3% on average."}, "notes": ["The onsets share the error of HSE06's gap. In our tests on 44 magnetic insulators of 3d metals, HSE06 missed the measured gap, mostly an edge of absorption, by 0.7 eV on average, and was usually too wide.", "Coordinates of k are in the reciprocal axes of the conventional cell.", "The remaining notes are on the crystal's structure and ground state.", "r²SCAN binds monovalent Cu in halides too weakly against divalent Cu and the metal, by 0.3 to 0.5 eV for each Cu atom in our tests against measurement. So it makes the real CuCl, CuBr and CuI unstable, and halides with less Cu too stable.", "Without a U, the gap in r²SCAN+rVV10 of a compound with moments on an open d shell can be several times too narrow.", "r²SCAN+rVV10 can choose the wrong magnetic order, or give one to a crystal that really has none."], "caution": "Some of these results are doubtful; see the notes after them.", "structure": {"cell": {"a": 5.889, "b": 9.765, "c": 14.108, "alpha": 94.8, "beta": 94.57, "gamma": 99.43}, "sites": [["N", "2i", 0.128, 0.1839, 0.1154], ["N", "2i", 0.1977, 0.6633, 0.4328], ["H", "2i", 0.0161, 0.0546, 0.6205], ["H", "2i", 0.0293, 0.3697, 0.1606], ["H", "2i", 0.0643, 0.4544, 0.3944], ["H", "2i", 0.0816, 0.1399, 0.8424], ["H", "2i", 0.2237, -0.0048, 0.0732], ["H", "2i", 0.2841, 0.4923, 0.6997], ["H", "2i", 0.2593, 0.2359, 0.0814], ["H", "2i", 0.2917, 0.7496, 0.7518], ["H", "2i", 0.3173, 0.8735, 0.4698], ["H", "2i", 0.3405, 0.6392, 0.4702], ["Cu", "2i", 0.2754, 0.5848, 0.988], ["B", "2i", 0.2897, 0.2379, 0.4088], ["C", "2i", 0.0053, 0.1641, 0.6204], ["C", "2i", 0.0081, 0.7423, 0.8374], ["C", "2i", 0.0358, 0.56, 0.3876], ["C", "2i", 0.0635, 0.0275, 0.839], ["C", "2i", 0.1041, 0.045, 0.113], ["C", "2i", 0.154, 0.409, 0.6635], ["C", "2i", 0.176, 0.2686, 0.6687], ["C", "2i", 0.1801, 0.8088, 0.7891], ["C", "2i", 0.1799, 0.7984, 0.4303], ["C", "2i", 0.2062, 0.9536, 0.7884], ["S", "2i", 0.4148, 0.2385, 0.7414], ["S", "2i", 0.4145, 0.0299, 0.7171], ["Cl", "2i", 0.0204, 0.383, 0.9216], ["Cl", "2i", 0.4514, 0.8081, 0.0205], ["Cl", "2i", 0.4825, 0.4618, 0.1222], ["F", "2i", 0.0507, 0.2344, 0.4007], ["F", "2i", 0.3432, 0.1265, 0.4575], ["F", "2i", 0.3724, 0.2343, 0.3192], ["F", "2i", 0.3968, 0.3654, 0.4629]], "relaxed_in": "r²SCAN+rVV10", "starting_structure": "a measured one from the Crystallography Open Database"}, "values": {"refractive_index_at_long_wavelengths": 1.77, "electronic_permittivity": 3.15, "refractive_index_at_589_nm": 1.82, "refractive_index_at_589_nm_by_polarisation": {"nearly perpendicular to the ab plane": 1.7, "at 13° from a": 1.84, "at 22° from b": 1.92}, "birefringence_at_long_wavelengths": 0.188, "birefringence_at_589_nm": 0.214, "abbe_number": 18, "onset_of_direct_absorption_at_1_per_μm_eV": 3.01, "onset_above_band_gap_eV": 0.01, "onset_of_direct_absorption_at_10_per_μm_eV": 3.03, "direct_absorption_at_589_nm_per_μm": 0, "efficiency_of_an_ideal_solar_cell_0.5_μm_thick_by_direct_absorption_percent": 2.5}, "ground_state": {"method": "r²SCAN+rVV10", "program": "dft", "energy_above_hull_meV_per_atom": 172, "magnetic_order": "antiferromagnetic"}, "notes_on_the_results": {"notes": ["Every transition is moved up by 1.67 eV, which makes the least direct gap 3.01 eV, as in HSE06. That is also its band gap, to within 0.02 eV.", "The transition across r²SCAN+rVV10's least direct gap, at the zone-boundary point k = (−0.5, 0.5, 0.5), is weak: its Kane energy 2|p|²/m is 0.04 eV, as a mean over polarisations. The first transition at that point whose mean Kane energy is 1 eV or more lies 2.37 eV higher. But absorption is strong just above that gap, so the transition across the least direct gap doesn't describe the edge.", "Some polarisation reaches 1 per μm at 3.01 eV, and at 4.56 eV all of them do, a spread of 1.55 eV. The first polarisation lies at 47° from b and the last at 31° from c, 83° apart. In between, the strongest absorption falls back to 0.00 per μm, at 3.34 eV.", "Up to 10 eV, the mean ε₂, smoothed by 0.1 eV, has 5 peaks, of which the lowest in energy and the most prominent are 0.42 at 3.9 eV, 3.4 at 5.4 eV, 2.9 at 6.4 eV and 1.6 at 7.1 eV.", "Sunlight (AM1.5G) offers 1.8 mA/cm² above the band gap of 3.00 eV, of which a film 500 nm thick on a mirror, with no reflection at its front, absorbs 1.0. With only the radiative loss of a perfect absorber with that gap, a film's efficiency would be 2.5%. That is as uncertain as the absorption near the edge.", "The shift exceeds the gap that it corrects, so the strength of the absorption near the edge is uncertain. Where that absorption is strong, the index is uncertain too, even at long wavelengths. In a magnet one shift for all transitions is crude, and those within an ion's own shell, which colour many such crystals, are missing. Local fields would lower the index and the absorption most for light polarised perpendicular to its chains."]}, "run_times": {"this_property": ["HSE06 single point with band energies (66 atoms, 8 k-points, bands at 4 k-points, spin-polarised): 94 s on 32 vCPUs (AMD EPYC).", "r²SCAN+rVV10 single point with independent-particle optics (66 atoms, 56 k-points, 321 bands, k·p interpolation between the k-points, spin-polarised): 7.0 min on 16 vCPUs (AMD EPYC).", "r²SCAN+rVV10 single point with independent-particle optics (66 atoms, 56 k-points, 1 k-point for the optics, 81 empty bands, spin-polarised): 5.7 min on 16 vCPUs (AMD EPYC).", "Together these used 4.2 vCPU-hours."]}}